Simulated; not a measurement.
{"material": "A free film of polar orthorhombic (Pca2₁) ZrO2 with (001) faces, 6 layers of cations thick, in a 1×2 cell, at its crystal's own lattice, with 2 × (OH⁻ added on the polarisation's positive face and H⁺ added on its negative one) in the cell, doped with 1 × (1 Zn for Zr and 1 O vacancy) in the cell", "series": ["A free film of polar orthorhombic (Pca2₁) ZrO2 with (001) faces, 6 layers of cations thick, in a 1×2 cell, at its crystal's own lattice, with 2 × (OH⁻ added on the polarisation's positive face and H⁺ added on its negative one) in the cell, doped with 1 × (a dopant's neutral group) in the cell. What changes is the dopant.", "A free film of ZrO2, 6 layers of cations thick, with 4 in each, at its crystal's own lattice, doped with 1 × (1 Zn for Zr and 1 O vacancy) in the cell. What changes is the phase and its face.", "A free film of a compound in the phase polar orthorhombic (Pca2₁) with (001) faces, 6 layers of cations thick, in a 1×2 cell, at its crystal's own lattice, with 2 × (OH⁻ added on the polarisation's positive face and H⁺ added on its negative one) in the cell, doped with 1 × (1 Zn for the host's cation and 1 O vacancy) in the cell. What changes is the compound."], "method": "Plane-wave PAW DFT in VASP 6.6.1, with static nuclei and a 600 eV cutoff, on a neutral periodic film of Zr23ZnO49H4 with 14 Å of vacuum and a dipole correction. It was cut from the crystal's r²SCAN+rVV10 structure (indexed on a cell of 5.273, 5.062 and 5.085 Å at 90.0°, 90.0° and 90.0°), with a face of 5.062 × 10.546 Å at 90.0°. Energies are on a 2×1 k-mesh that is shifted off Γ. Levels are on a 2×1 one with Γ, which can miss a band's edge, and so are HSE06's energies, as differences from r²SCAN+rVV10's. One-shot HSE06 is HSE06's energy and levels on r²SCAN+rVV10's orbitals, without self-consistency. There is no vibrational energy, substrate or electrode. The cell has 24 cation sites, 4 in each layer, so the dopants aren't dilute. At each depth the learned potential PET-MAD, with an electrostatic term of ours, searched their sites and surroundings, from the undoped film's r²SCAN+rVV10 structure. The dopants stay in the named layers of cations, or for an anion beside them, and anything that only balances their charge may lie about a layer further. The middle is only 2 layers under a face's, so it isn't the bulk. It is both central layers, which dopants may share, so the sign of the vacuum's step there can depend on which the search took. The faces' water and hydroxyls start as in the undoped film. Their protons may move, and their O may be replaced or taken, but they weren't otherwise searched again. A vacancy is the undoped film's site that ends empty, so one at an adsorbed water's or hydroxyl's place means that this has filled the vacancy in the lattice. r²SCAN+rVV10 relaxed the lowest few, with every atom free and steps from PET-MAD, and the other functionals' values are single points on the lowest that keeps the phase, or failing that the lowest. For the solution energy the undoped film takes up 1 cation of wurtzite ZnO and gives off 1 cation of monoclinic ZrO2. By our own mark, a doped film keeps its phase if the bonds of the half of its cations that lie furthest from the dopants are, as vectors, within 0.16 Å of the undoped film's on average.", "known_errors": ["r²SCAN+rVV10's segregation energies, against 4 estimated from annealed surfaces (Y in ZrO2 and Al2O3, Ca in MgO and Mg in Al2O3): 143% off on average (our mark is 50%), and 3 are too large in size; 4 of 4 have the right sign. This missed our marks. Their trends across dopants, and the solution energies, are unchecked.", "The crystals' ionisation energies in HSE06, one-shot or self-consistent, against 9 from photoemission on oxides and GaN: 7% off on average (our mark is 10%), and 3 are too large in size; the changes between them are 71% off (mark 50%), and 24 of 27 go the right way. This missed our marks.", "A search with twice the effort, from another seed, found a lower form, by over 0.05 eV a cell, in 3 of 35 of the dopants' depths that keep their phase. The largest gain was 1.05 eV a cell, or 70% of their mean solution energy.", "With hydrogen on the faces, the levels depend on which of several nearly tied arrangements is lowest. In 33 of our first 94 watered films with several forms, those within 0.1 eV of each other differed by over 0.5 eV in the vacuum's step, and by up to 1.9 eV, or 30% of an ionisation energy.", "In PBEsol, Quantum ESPRESSO's energies for each area differ from VASP's by 1.1% on average, in 82 of our bare films.", "On average over the 319 of our bare ZrO2 films that had both, one-shot HSE06 differs from self-consistent HSE06 by 0.2% in the energy for each area, +0.05 eV (+0.6%) in the ionisation energy and +0.12 eV (+2.4%) in the gap.", "A dopant's own empty level may be further off. One-shot gaps are wider than self-consistent ones by 10% in TiO2, 32% in CeO2, and within 5% of them in our other compounds that had both.", "A doped film often has several nearly tied forms, and which is lowest can change the vacuum's step by 1 eV, or as much as its whole size."], "doubts": ["Some of these results are doubtful; see the notes after them."], "thickness_at_the_crystal's_density_nm": 1.53, "the_polarisation's_positive_face": "bottom", "segregation_energy_eV_per_Zn": {"about": "The film's energy with the dopants there, over that with them in its middle.", "in the top layer": {"r²SCAN+rVV10": -0.918, "r²SCAN": -0.739, "PBEsol": -0.815, "LDA": -1.162, "one-shot HSE06": -0.72, "methods_agree_on_the_sign": "yes"}, "in the bottom layer": {"r²SCAN+rVV10": -0.383, "r²SCAN": -0.302, "PBEsol": -0.265, "LDA": -0.351, "one-shot HSE06": -0.234, "methods_agree_on_the_sign": "yes"}}, "about_the_edges": "Against the vacuum beside each face. The film's own edges are its last filled and first empty levels, wherever in the film they lie.", "the_undoped_film's_own_edges_eV": {"r²SCAN+rVV10": {"top": {"ionisation_energy": 5.89, "electron_affinity": 1.75}, "bottom": {"ionisation_energy": 6.8, "electron_affinity": 2.66}, "gap": 4.14}, "one-shot HSE06": {"top": {"ionisation_energy": 6.64, "electron_affinity": 1.3}, "bottom": {"ionisation_energy": 7.55, "electron_affinity": 2.22}, "gap": 5.34}}, "about_the_sites": "Coordinations are Hoppe's effective ones, with their weighted bond lengths, and charges are Bader's. A vacancy's place is the undoped film's O site that is left over when the others are paired with the doped film's anions. Those often move so that two or more sites share the vacancy, and another of them, a few Å away, could then as well have been given.", "with_the_dopants": {"in the top layer": {"search": "PET-MAD relaxed 995 starts, of which 0 left the phase, and r²SCAN+rVV10 relaxed 6. Of PET-MAD's starts, 9 came from the forms that like dopants or hosts take. The others ended +0.14, +0.16, +0.16, +0.16 and +0.19 eV from this one.", "r²SCAN+rVV10_change_in_the_bonds_far_from_them_A": 0.01, "that_change_in_each_layer_from_the_top_A": [0.64, 0.24, 0.07, 0.02, 0.01, 0.01], "solution_energy_eV_per_Zn": {"r²SCAN+rVV10": -0.052, "r²SCAN": -0.028, "PBEsol": -0.128, "LDA": -0.235, "one-shot HSE06": -0.129, "methods_agree_on_the_sign": "too close to tell"}, "change_from_the_undoped_film_in_the_top's_vacuum_over_the_bottom's_eV": {"r²SCAN+rVV10": 0.91, "r²SCAN": 0.91, "PBEsol": 0.88, "LDA": 0.89}, "the_film's_own_edges_eV": {"r²SCAN+rVV10": {"top": {"ionisation_energy": 6.45, "electron_affinity": 2.67}, "bottom": {"ionisation_energy": 6.46, "electron_affinity": 2.67}, "gap": 3.79}, "one-shot HSE06": {"top": {"ionisation_energy": 7.37, "electron_affinity": 2.22}, "bottom": {"ionisation_energy": 7.38, "electron_affinity": 2.23}, "gap": 5.15}}, "r²SCAN+rVV10_sites": [{"what": "Zn", "depth_under_the_top_layer_A": 0.39, "coordination": 3.9, "bond_A": 1.98, "bader_charge_e": 1.31}, {"what": "O vacancy", "depth_under_the_top_layer_A": -1.46, "distances_to_those_before_A": [2.43]}]}, "in the middle": {"search": "PET-MAD relaxed 591 starts, of which 118 left the phase, and r²SCAN+rVV10 relaxed 8. Of PET-MAD's starts, 19 came from the forms that like dopants or hosts take. The others ended -0.36 (out of the phase), +0.04, +0.29, +0.31, +0.33, +0.33 and +0.35 eV from this one.", "r²SCAN+rVV10_change_in_the_bonds_far_from_them_A": 0.1, "that_change_in_each_layer_from_the_top_A": [0.5, 0.56, 0.38, 0.17, 0.04, 0.02], "solution_energy_eV_per_Zn": {"r²SCAN+rVV10": 0.866, "r²SCAN": 0.712, "PBEsol": 0.687, "LDA": 0.927, "one-shot HSE06": 0.591, "methods_agree_on_the_sign": "yes"}, "change_from_the_undoped_film_in_the_top's_vacuum_over_the_bottom's_eV": {"r²SCAN+rVV10": 1.52, "r²SCAN": 1.52, "PBEsol": 1.42, "LDA": 1.45}, "the_film's_own_edges_eV": {"r²SCAN+rVV10": {"top": {"ionisation_energy": 7.12, "electron_affinity": 3.19}, "bottom": {"ionisation_energy": 6.51, "electron_affinity": 2.57}, "gap": 3.94}, "one-shot HSE06": {"top": {"ionisation_energy": 7.88, "electron_affinity": 2.74}, "bottom": {"ionisation_energy": 7.26, "electron_affinity": 2.13}, "gap": 5.13}}, "r²SCAN+rVV10_sites": [{"what": "Zn", "depth_under_the_top_layer_A": 5.28, "coordination": 3.8, "bond_A": 2.016, "bader_charge_e": 1.35}, {"what": "O vacancy", "depth_under_the_top_layer_A": 3.44, "distances_to_those_before_A": [2.24]}]}, "in the bottom layer": {"search": "PET-MAD relaxed 1027 starts, of which 1 left the phase, and r²SCAN+rVV10 relaxed 4. Of PET-MAD's starts, 10 came from the forms that like dopants or hosts take. The others ended -0.87 (out of the phase), +0.00 and +0.00 eV from this one.", "r²SCAN+rVV10_change_in_the_bonds_far_from_them_A": 0.01, "that_change_in_each_layer_from_the_top_A": [0.0, 0.01, 0.02, 0.06, 0.13, 0.53], "solution_energy_eV_per_Zn": {"r²SCAN+rVV10": 0.483, "r²SCAN": 0.41, "PBEsol": 0.422, "LDA": 0.575, "one-shot HSE06": 0.357, "methods_agree_on_the_sign": "yes"}, "change_from_the_undoped_film_in_the_top's_vacuum_over_the_bottom's_eV": {"r²SCAN+rVV10": -0.68, "r²SCAN": -0.69, "PBEsol": -0.64, "LDA": -0.64}, "the_film's_own_edges_eV": {"r²SCAN+rVV10": {"top": {"ionisation_energy": 5.54, "electron_affinity": 2.04}, "bottom": {"ionisation_energy": 7.13, "electron_affinity": 3.64}, "gap": 3.5}, "one-shot HSE06": {"top": {"ionisation_energy": 6.34, "electron_affinity": 1.6}, "bottom": {"ionisation_energy": 7.94, "electron_affinity": 3.2}, "gap": 4.74}}, "r²SCAN+rVV10_sites": [{"what": "Zn", "depth_under_the_top_layer_A": 12.77, "coordination": 3.8, "bond_A": 2.006, "bader_charge_e": 1.33}, {"what": "O vacancy", "depth_under_the_top_layer_A": 12.74, "distances_to_those_before_A": [2.29]}]}}, "r²SCAN+rVV10_structure_with_the_dopants_in_the_top_layer": {"cell_A": [[5.062, 0.0, 0.0], [0.0, 10.546, 0.0], [0.0, 0.0, 30.5]], "fractional_positions": {"H": "0.5275 0.3775 0.7709; 0.0424 0.1714 0.7693; 0.6851 0.4548 0.2424; 0.3028 0.1844 0.2291", "O": "0.2059 0.2108 0.7610; 0.5742 0.3762 0.7404; 0.5024 0.6537 0.7356; 0.1086 0.9266 0.6820; 0.0732 0.4335 0.6807; 0.9417 0.6740 0.6761; 0.9407 0.1856 0.6754; 0.4656 0.1188 0.6624; 0.5645 0.8593 0.6589; 0.5450 0.3719 0.6578; 0.4656 0.6145 0.6536; 0.9328 0.0589 0.5970; 0.0898 0.8123 0.5960; 0.0777 0.3120 0.5946; 0.9294 0.5619 0.5933; 0.4662 0.1308 0.5771; 0.5480 0.8812 0.5755; 0.5431 0.3811 0.5748; 0.4654 0.6301 0.5730; 0.9284 0.1836 0.5132; 0.0846 0.4346 0.5129; 0.0802 0.9337 0.5120; 0.9322 0.6843 0.5117; 0.4635 0.1143 0.4930; 0.5467 0.3648 0.4921; 0.5495 0.8661 0.4912; 0.4671 0.6172 0.4903; 0.0821 0.3108 0.4326; 0.9263 0.0596 0.4303; 0.9213 0.5595 0.4300; 0.0963 0.8078 0.4299; 0.4591 0.1276 0.4098; 0.5396 0.3804 0.4098; 0.4654 0.6303 0.4062; 0.5578 0.8791 0.4061; 0.8981 0.1977 0.3539; 0.0892 0.9355 0.3515; 0.0786 0.4410 0.3502; 0.9346 0.6869 0.3500; 0.4329 0.1244 0.3277; 0.5314 0.3666 0.3273; 0.5492 0.8736 0.3199; 0.4696 0.6194 0.3191; 0.8700 0.0557 0.2831; 0.0552 0.3062 0.2718; 0.1187 0.8203 0.2673; 0.9244 0.5706 0.2646; 0.5353 0.3957 0.2436; 0.4245 0.1232 0.2415", "Zr": "0.2667 0.2660 0.6991; 0.7083 0.5195 0.6982; 0.2880 0.7511 0.6936; 0.2795 0.9837 0.6196; 0.7380 0.2337 0.6178; 0.2652 0.4795 0.6147; 0.7450 0.7321 0.6141; 0.7399 0.0138 0.5340; 0.2753 0.2623 0.5335; 0.2760 0.7651 0.5326; 0.7346 0.5132 0.5322; 0.2665 0.4834 0.4512; 0.7357 0.2287 0.4507; 0.2722 0.9804 0.4497; 0.7461 0.7332 0.4494; 0.2591 0.2641 0.3703; 0.7190 0.5100 0.3675; 0.2983 0.7682 0.3655; 0.7358 0.0217 0.3647; 0.8049 0.7344 0.2912; 0.2316 0.9946 0.2871; 0.2333 0.4681 0.2863; 0.7016 0.2326 0.2845", "Zn": "0.7818 0.0126 0.6798"}}, "notes_on_the_results": {"doubts": ["The film with the dopants in the middle is only metastable. Another, in which the bonds far from them change by 0.40 Å, lies 0.36 eV a cell lower in r²SCAN+rVV10. No barrier towards the lower film was calculated, so this one may only rest on a shoulder on the way there.", "The film with the dopants in the bottom layer is only metastable. Another, in which the bonds far from them change by 0.46 Å, lies 0.87 eV a cell lower in r²SCAN+rVV10. No barrier towards the lower film was calculated, so this one may only rest on a shoulder on the way there.", "With the dopants in the middle, the bonds of a face's layer change by 0.50 Å, though the film passes our mark, so the values that count from it include that rearrangement.", "The undoped film may have such a lower form too, whether or not its own record has found one, so this doesn't show that the dopants cause it."]}, "run_times": ["a crystal's r²SCAN+rVV10 relaxation in VASP, with steps from PET-MAD, 2 runs (12 atoms): 274 to 1,361 s each on 16 vCPUs (AMD EPYC).", "a search of the faces with the learned potential PET-MAD, 4 runs (36 to 78 atoms): 276 to 700 s each on 16 vCPUs (AMD EPYC, Intel Xeon).", "a film's r²SCAN+rVV10 relaxation in VASP, with steps from PET-MAD, 27 runs (77 to 78 atoms): 842 to 2,748 s each on 16 vCPUs (AMD EPYC, Intel Xeon).", "a search of the dopants' sites with the learned potential PET-MAD, 16 runs (77 atoms): 270 to 605 s each on 32 vCPUs (AMD EPYC, Intel Xeon).", "a search of the dopants' sites with the learned potential PET-MAD, 10 runs (77 atoms): 41 to 247 s each on 8 vCPUs (AMD EPYC, Intel Xeon).", "a film's single points in VASP, in r²SCAN+rVV10, r²SCAN, PBEsol and the LDA, with Bader's charges by critic2, 4 runs (77 to 78 atoms): 1,690 to 3,666 s each on 16 vCPUs (AMD EPYC, Intel Xeon).", "a film's one-shot HSE06 single point in VASP, after one in r²SCAN+rVV10, 4 runs (77 to 78 atoms): 832 to 1,025 s each on 32 vCPUs (AMD EPYC).", "a crystal's single points in VASP, in r²SCAN+rVV10, r²SCAN, PBEsol and the LDA, with Bader's charges by critic2, 2 runs (4 to 24 atoms): 147 to 511 s each on 8 vCPUs (AMD EPYC).", "a crystal's one-shot HSE06 single point in VASP, after one in r²SCAN+rVV10 (24 atoms): 177 s on 16 vCPUs (AMD EPYC).", "a crystal's r²SCAN+rVV10 relaxation in VASP, with steps from PET-MAD (4 atoms): 177 s on 8 vCPUs (AMD EPYC).", "a crystal's one-shot HSE06 single point in VASP, after one in r²SCAN+rVV10, 2 runs (4 to 12 atoms): 64 to 197 s each on 8 vCPUs (AMD EPYC).", "a crystal's single points in VASP, in r²SCAN+rVV10, r²SCAN, PBEsol and the LDA, with Bader's charges by critic2 (12 atoms): 179 s on 16 vCPUs (AMD EPYC)."]}